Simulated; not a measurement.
{"formula": "Rb2UI4Br2", "space_group": "C2/m", "property": "relaxed structure and formation energy", "method": {"name": "r²SCAN+U (U = 1 eV on uranium)", "program": "dft", "known_error": "On oxides and halides of Ce and uranium in our tests, it missed measured formation enthalpies by 0.04 eV per atom on average."}, "notes": ["A learned potential took the relaxation's first steps, and DFT finished it. No distortion of lower symmetry was looked for, except any that an order of spins or orbitals brings, so the crystal may be unstable against one.", "The values with spin–orbit coupling rest on a further run, with no atom moved and the spins started along c. All the others leave it out.", "The hull is built from a list of measured and predicted phases of these elements, in the same method. Most of those were relaxed by a learned potential and then loosely by DFT, which in a few left the potential's cell as it was.", "The energies of the metals with a U, and of O₂, F₂ and Cl₂, each have a shift that is fitted to measured formation enthalpies.", "Our list of phases has no other structure of this formula, so none was compared.", "The moments on uranium are the spins alone, without the orbital moment, which opposes the spin and is usually as large or larger. The real moments on uranium, and their order, may be quite different, or they may vanish.", "Uranium has no stable isotope, so this crystal is radioactive.", "Its gap is called direct or indirect in the zone of the magnetic cell, which is twice as large as the crystal's primitive cell and folds its bands.", "The formation energy isn't corrected for spin–orbit coupling.", "In our tests on UO₂, CeO₂ and CeF₃, the gap in r²SCAN+U was about 1 to 3 eV too narrow (against the measured gaps in Chen and Kaltsoyannis, J. Phys. Chem. C 126, 11426, 2022; Lukens et al., Chemical Science, 2023; and Itoh et al., Journal of Luminescence, 2009).", "With spin–orbit coupling a gap in r²SCAN+U is usually too narrow, so it needn't be nearer the real one than the gap without.", "r²SCAN+U can choose the wrong magnetic order, or give one to a crystal that really has none."], "caution": "Some of these results are doubtful; see the notes after them.", "structure": {"cell": {"a": 13.623, "b": 8.426, "c": 6.871, "beta": 98.64}, "sites": [["Rb", "4i", 0.3417, 0, 0.7281], ["U", "2a", 0, 0, 0], ["I", "8j", 0.1017, 0.2558, 0.7907], ["Br", "4i", 0.156, 0, 0.3036]], "relaxed_in": "r²SCAN+U (U = 1 eV on uranium)", "before_relaxation": {"source": "a calculated one from the Alexandria database", "space_group": "C2/m", "cell": {"a": 13.807, "b": 8.525, "c": 7.219, "beta": 102.25}, "sites": [["Rb", "4i", 0.3291, 0, 0.7515], ["U", "2a", 0, 0, 0], ["I", "8j", 0.0928, 0.2525, 0.7984], ["Br", "4i", 0.1639, 0, 0.2959]]}}, "values": {"formation_energy_eV_per_atom": -1.553, "energy_above_hull_meV_per_atom": 19, "band_gap_eV": 1.57, "gap_is_direct": false, "least_direct_gap_eV": 1.63, "density_g_per_cm3": 4.58, "volume_Å3_per_atom": 43.32, "magnetic_order": "antiferromagnetic", "kind_of_order_is_decided_in_this_method": false, "net_moment_μB_per_formula_unit": 0.0, "band_gap_with_spin_orbit_eV": 1.29, "dimensions_of_bonding": 3, "is_polar": false, "nearest_neighbours_Å": {"U–Br": 2.74, "U–I": 3.04, "Rb–Br": 3.56}, "neighbours": {"Rb": "3 Br (1 at 3.56 and 2 at 4.22 Å) and 8 I at 3.87 to 4.28 Å [1 more Br at 5.00 Å]", "U": "2 Br at 2.74 Å (180° apart) and 4 I at 3.04 Å [UBr₂I₄ octahedron]", "I": "1 U at 3.04 Å and 4 Rb at 3.87 to 4.28 Å", "Br": "1 U at 2.74 Å and 3 Rb (1 at 3.56 and 2 at 4.22 Å)"}, "lowest_mixture_of_other_formulas": [{"formula": "Rb2UI6", "space_group": "P2_1/c", "share_of_atoms": 0.667, "formation_energy_eV_per_atom": -1.43, "structure_is_from": "Alexandria"}, {"formula": "Rb2UBr6", "space_group": "P2_1/c", "share_of_atoms": 0.333, "formation_energy_eV_per_atom": -1.859, "structure_is_from": "Alexandria"}], "energy_above_that_mixture_meV_per_atom": 19}, "notes_on_the_results": {"notes": ["The lowest orders that were compared lie within 1 meV per magnetic atom of each other, so in this method the crystal would order only below about 10 K, if at all, unless other pairs of spins couple more strongly.", "The formation energy is relative to bcc Rb, uranium's fitted energy, solid I₂ and solid Br₂.", "The magnetic order is undecided, since the lowest states are too close to rank with confidence.", "The gap depends on the order: in r²SCAN+U and on the same k-points, another state, with a net moment of 2.0 μB per formula unit, has a gap that is 0.12 eV narrower.", "Occupations of the f shells' natural orbitals, out of 1 for each spin, with U = 1 eV on uranium: U, majority 1.00 × 2, 0.18, 0.16, 0.08, 0.04 × 2 and minority 0.09, 0.08 × 2, 0.04, 0.03, 0.02, 0.00. These 5f orbitals are found without spin–orbit coupling, which would mix them, so the real states are combinations of them.", "The electrons with a U may settle in several states, and this is the lowest that a search found in this cell."]}, "run_times": {"relaxation_and_ground_state": ["The learned potential PET-OMat, first guess at the structure, which DFT may not use (9 atoms): 11 s on 4 vCPUs (AMD EPYC).", "r²SCAN+U single point, 11 runs: from 15 s (9 atoms, 30 k-points, light settings) to 4.6 min (9 atoms, 30 k-points, spin-polarised) on 4 vCPUs (Intel Xeon), summing to 12 min.", "r²SCAN+U single point, 3 runs (18 atoms, spin-polarised, light settings): from 22 s to 27 s (both of those: 18 k-points) on 16 vCPUs (Intel Xeon), summing to 73 s.", "r²SCAN+U search for the lowest filling of the orbitals, 2 runs (spin-polarised, light settings): 76 s (18 atoms, 4 k-points) and 2.0 min (9 atoms, 9 k-points) on 4 vCPUs (Intel Xeon).", "r²SCAN+U relaxation, 4 runs (spin-polarised): from 66 s (9 atoms, 120 k-points, 2 steps) to 3.2 min (9 atoms, 30 k-points, 13 steps) on 16 vCPUs, summing to 7.9 min.", "r²SCAN+U single point with band energies, 3 runs (18 atoms, spin-polarised): from 59 s (8 k-points, bands at 11 k-points) to 2.4 min (72 k-points, bands at 29 k-points) on 16 vCPUs, summing to 4.5 min.", "r²SCAN+U+SOC single point with band energies (18 atoms, 8 k-points, bands at 11 k-points): 3.0 min on 16 vCPUs (AMD EPYC).", "r²SCAN+U+SOC single point with band energies (18 atoms, 8 k-points, with a search for the band edges over many further k-points): 32 min on 32 vCPUs (Intel Xeon).", "Together these used 23 vCPU-hours."]}}